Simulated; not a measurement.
{"formula": "NbTe2", "space_group": "Fmm2", "property": "band gap", "method": {"name": "HSE06, without phonons or spin–orbit coupling", "program": "dft", "known_error": "In our tests HSE06 left no gap in two magnets that are measured to have one of about 1 eV or more."}, "notes": ["The calculation keeps the crystal's symmetry, so it could miss a gap that needs orbitals or charges to order, or atoms to pair.", "Spin–orbit coupling, which is left out, can open a gap in a partly filled 4d or 5d shell.", "An atomic sphere holds only a third to three quarters of a 4d or 5d ion's spin.", "The remaining notes are on the crystal's structure and ground state.", "r²SCAN+rVV10 can give a metal moments that are too large, or that the real one lacks, and can choose the wrong order."], "caution": "The crystal's structure or ground state is in some doubt; see the notes after the results.", "values": {"band_gap_eV": 0.0, "sizes_of_the_largest_moments_within_atomic_spheres_μB": {"Nb": 0.69}}, "measured": ["Measured on NbTe2 (C2/m): band gap 0 eV (a metal, no gap)."], "structure": {"cell": {"a": 3.721, "b": 14.172, "c": 6.39}, "sites": [["Nb", "4a", 0, 0, 0], ["Te", "8c", 0, 0.1285, 0.3344]], "relaxed_in": "r²SCAN+rVV10", "starting_structure": "a calculated one from the Alexandria database"}, "ground_state": {"method": "r²SCAN+rVV10", "program": "dft", "energy_above_hull_meV_per_atom": 11, "band_gap_eV": 0.0, "band_gap_with_spin_orbit_eV": 0.0, "magnetic_order": "ferromagnetic", "kind_of_order_is_decided_in_this_method": false}, "notes_on_the_results": {"notes": ["It isn't counted as a half-metal in HSE06: the minority spin has a gap of 0.07 eV, but the Fermi level lies at or beyond its upper edge.", "The remaining notes are on the crystal's structure and ground state.", "The crystal lies 11 meV per atom above another structure of this formula, a measured one (COD 2310357) in space group C2/m.", "The magnetic order is undecided, since the lowest states are too close to rank with confidence."]}, "run_times": {"this_property": ["HSE06 single point with band energies (3 atoms, 189 k-points, bands at 10 k-points, spin-polarised): 32 s on 16 vCPUs (AMD EPYC).", "PBEsol+U single point (3 atoms, 32 k-points, spin-polarised): 5 s on 4 vCPUs (AMD EPYC).", "HSE06 single point (3 atoms, 189 k-points, spin-polarised): 19 s on 16 vCPUs (AMD EPYC).", "Together these used 14 vCPU-minutes."]}}